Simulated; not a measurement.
{"formula": "Mg3InN", "space_group": "Pm-3m", "property": "optical response and colour of a metal", "method": {"name": "r²SCAN", "program": "dft", "known_error": "In our tests on 21 metals, its reflectance near 633 nm missed the measured one by 4 percentage points in the median, but by 19 to 28 in copper, TiN and AuAl₂, and in an earlier test by 38 in VN."}, "notes": ["The spectrum is that of independent particles, without local fields or spin–orbit coupling. The free electrons' damping isn't calculated, but taken as 0.1 eV. The transitions between bands are smeared by 0.1 eV, and their lifetimes, which would smooth peaks and dips, are left out.", "A reflectance is a flat surface's at normal incidence, and the colour is that of its mirror reflection in daylight. They and ε are means over polarisations. The film is free-standing and has that mean ε, and the sunlight is AM1.5G. The sphere is far smaller than the wavelength, and a value for a range is a mean over photon energy.", "The lowest plasmon is taken as the first energy at which ε₁ rises through zero with an ε₂ under 2, or under 5 if that zero is sharp. The strongest peak of energy loss can lie far higher. Over 8 eV ε₁ often grazes zero, so the plasmon can be many eV wide, and another zero could have counted. Its energy hasn't been tested against measurement."], "values": {"unscreened_plasma_energy_of_free_electrons_eV": 5.02, "lowest_plasmon_eV": 12.04, "interband_onset_eV": null, "reflectance_percent": {"450 nm": 39, "550 nm": 57, "633 nm": 71, "650 nm": 71}, "permittivity_at_633_nm": {"ε1": -11, "ε2": 10}, "interband_ε2": {"0.5 eV": 28, "0.75 eV": 31, "1 eV": 31, "1.25 eV": 26, "1.5 eV": 21, "2 eV": 8.8, "3 eV": 7.2, "5 eV": 9.2}, "plasmonic_quality_−ε1/ε2_at_633_nm": 1.1, "colour_CIELAB": {"L*": 81, "a*": 7, "b*": 20, "C*": 21}, "sunlight_absorbed_by_an_opaque_piece_percent": 38, "daylight_through_a_10_nm_film_percent": 47, "absorption_of_a_small_sphere_in_water_um2_per_um3": {"400 to 700 nm": 30, "700 to 1350 nm": 5.3}, "mean_interband_ε2_from_800_to_2500_nm": 28}, "structure": {"cell": {"a": 4.36}, "sites": [["Mg", "3c", 0, 0.5, 0.5], ["In", "1a", 0, 0, 0], ["N", "1b", 0.5, 0.5, 0.5]], "relaxed_in": "r²SCAN", "starting_structure": "a calculated one from the Open Quantum Materials Database"}, "ground_state": {"method": "r²SCAN", "program": "dft", "energy_above_hull_meV_per_atom": 99, "magnetic_order": "none"}, "notes_on_the_results": {"notes": ["The mean ε₁ first rises through zero at 3.20 eV, but with an ε₂ of 6.8 that is too damped to count as a plasmon. The lowest zero that is sharp, or has little loss, is the plasmon at 12.04 eV.", "Up to 8 eV, the mean ε₂ of the transitions between bands has local peaks of 33 at 0.9 eV, 10 at 4.3 eV and 9.4 at 5.0 eV. It is already over 1 at 0.3 eV, the lowest energy that is looked at, so no onset is given. A clear window, in which it stays under 1 just above the plasmon, is looked for only where the plasmon lies under 5 eV.", "Between 0.5 and 5 eV, a small sphere of it in water absorbs with its most prominent peak at 4.64 eV, where its cross-section for each volume is 69 μm² per μm³ and ε is −1.6 + 6.7i. The sphere's plasmon needs ε₁ near −3.5 and a small ε₂."]}, "run_times": {"this_property": ["r²SCAN single point with independent-particle optics (5 atoms, 686 k-points, 26 empty bands): 84 s on 4 vCPUs (AMD EPYC)."]}}